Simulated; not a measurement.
{"material": "GaN with Sr on 4.17% of the cation sites and Sn on 4.17% of the cation sites, stress-free", "series": ["GaN with 2 X on cation sites and 2 Sn on cation sites, in a cell of 48 formula units, stress-free: the element X changes", "GaN with 2 Sr on cation sites and 2 X on cation sites, in a cell of 48 formula units, stress-free: the element X changes", "GaN with n Sr on cation sites and n Sn on cation sites, in a cell of 48 formula units, stress-free: the number n changes"], "method": "Plane-wave PAW DFT in our DFT code, with static nuclei, in a neutral periodic cell of 48 formula units, Ga44Sr2Sn2N48. Structures were searched with the learned potential PET-MAD, which also proposed the steps, and relaxed on r²SCAN+rVV10's forces at the k-point (¼, ¼, ¼). Values in r²SCAN, PBEsol and LDA are each relaxed again in that functional, on its own lattice, and HSE06's are single points on the r²SCAN+rVV10 structures. Energies, gaps and charges are taken on four k-points that include Γ, after a search for lower electronic states, which also tries spin in the main method, and in the others if the gap is narrow. A gap is between the last filled and the first empty level there, a defect's included. The smooth cutoff is centred at 570 eV, or 510 eV in HSE06. The cell's size and c/a are free, and it keeps its hexagonal shape. The cations are in one fixed quasi-random arrangement. Coordinations are Hoppe's effective ones, with their weighted bond lengths. The dopants' and vacancies' sites aren't searched again in the reversed state, so it can differ in energy. Uniform reversal is a climbing elastic band on which the columns of atoms along c are held in step. The atoms are otherwise free. A barrier is its top over the starting state. That top wasn't tested for a second unstable direction, so a lower way may lie beside it. The polarisation is half the charge that a reversal moves along c, by Berry phases. Those phases, and the images' and the reversed state's energies, are at (¼, ¼, ¼). The steepest slope is the field along c at which the band's own path would run downhill throughout. Nothing is relaxed in a field, so it only estimates the intrinsic coercive field. Real films switch by nuclei and moving walls, at lower fields. The free path holds no atoms, and its barrier depends on the cell's size. It was searched with PET-MAD, on which its way between the saddles rests. The other methods have only the saddle that is highest in the main one.", "known_errors": ["The checks against measurements give mean differences, for r²SCAN+rVV10 unless another method is named. Our marks were set beforehand. A value's is in brackets, and changes between compositions or stresses have to be within 50% of their size, with 80% going the right way.", "The polarisation, against the remanent one of AlScN, AlBN, AlYN, AlGdN, GaScN and ZnMgO films: 7% off on 15 values (mark 10%); the changes are 37% off; 6 of 6 go the right way. This met our marks.", "The steepest slope of a uniform reversal's energy against its polarisation, in stress-free cells, against alloy films' coercive fields: 4.0 times as large on 9 values (mark 50%). This missed our marks. In clamped AlScN it's 6 times. Films switch by nuclei and moving walls.", "That slope's relative changes, against those of coercive fields: the changes are 39% off; 12 of 14 go the right way. This met our marks.", "Barriers have no measured values. Other dopants weren't checked, nor the effects of vacancies.", "VASP's r²SCAN+rVV10 differs by 1% on 6 barriers (of 228 meV per formula unit on average).", "In undoped crystals, on 24 barriers (of 409 meV per formula unit on average), the differences from the RPA are 3% for r²SCAN+rVV10, 4% for r²SCAN, 8% for PBEsol, 4% for LDA and 2% for HSE06.", "The free path is searched twice, the second time harder, and the lower sound one is kept. ", "Our DFT code warns that the Berry phases' mesh is coarse, but 2×2×4 k-points changed 7 polarisations by 0.2% at most.", "Another quasi-random arrangement of the dopants changed 12 uniform barriers by 4% on average, and 19 meV per formula unit at most."], "starting_state": {"r²SCAN+rVV10": {"a_A": 3.222, "c_A": 5.232, "c_over_a": 1.624, "mean_u": 0.3776, "least_and_most_buckling_of_a_column_A": [0.42, 0.72], "volume_per_cation_site_A3": 23.52, "by_element": {"Ga": {"coordination": 4.0, "bond_A": 1.951, "bader_charge_e": 1.66}, "Sr": {"coordination": 4.0, "bond_A": 2.36, "bader_charge_e": 1.44}, "Sn": {"coordination": 4.0, "bond_A": 2.052, "bader_charge_e": 2.04}, "N": {"coordination": 3.9, "bond_A": 1.956, "bader_charge_e": -1.66}}}, "gap_eV": {"r²SCAN+rVV10": 1.79, "HSE06": 2.72}}, "uniform_reversal": {"by the layered hexagonal structure": {"motion": "Each buckled layer flattens, and buckles the other way.", "barrier_meV_per_formula_unit": {"r²SCAN+rVV10": 455.5, "r²SCAN": 461.0, "PBEsol": 431.3, "LDA": 448.1, "HSE06": 458.4}, "polarisation_uC_per_cm2": {"r²SCAN+rVV10": 129.8, "r²SCAN": 129.1, "PBEsol": 129.4, "LDA": 132.1}, "steepest_slope_as_a_field_there_and_back_MV_per_cm": {"r²SCAN+rVV10": [39.0, 38.7], "r²SCAN": [37.7, 37.2], "PBEsol": [37.6, 37.3], "LDA": [39.4, 38.9]}, "reversed_state's_energy_meV_per_formula_unit": {"r²SCAN+rVV10": 3.8, "r²SCAN": 3.6, "PBEsol": 3.4, "LDA": 3.7}, "r²SCAN+rVV10": {"anions'_mean_travel_against_the_cations_A": 1.281, "effective_charge_of_an_anion_over_that_travel_e": -2.98, "images": {"charge_switched_uC_per_cm2": [0.0, 6.1, 16.8, 34.8, 61.2, 93.8, 130.4, 165.3, 197.5, 224.0, 242.4, 253.3, 259.6], "energy_meV_per_formula_unit": [0.0, 21.7, 83.1, 177.8, 299.4, 410.1, 456.1, 413.8, 306.1, 183.9, 87.6, 25.7, 3.8], "largest_force_left_eV_per_A": 0.03}}, "top": {"r²SCAN+rVV10": {"a_A": 3.355, "c_A": 4.736, "c_over_a": 1.412, "mean_u": 0.5004, "least_and_most_buckling_of_a_column_A": [-0.01, 0.0], "volume_per_cation_site_A3": 23.09, "by_element": {"Ga": {"coordination": 3.6, "bond_A": 1.947, "bader_charge_e": 1.69}, "Sr": {"coordination": 4.6, "bond_A": 2.353, "bader_charge_e": 1.41}, "Sn": {"coordination": 4.7, "bond_A": 2.104, "bader_charge_e": 2.14}, "N": {"coordination": 3.4, "bond_A": 1.953, "bader_charge_e": -1.7}}}, "gap_eV": {"r²SCAN+rVV10": 1.56, "HSE06": 2.37}}}}, "lowest_free_path_found": {"search": "PET-MAD relaxed 10 paths, towards 1 reversed state. The one that was kept, by its r²SCAN+rVV10 top, began as the route by the layered hexagonal structure, taken by single columns. It has 19 high summits in PET-MAD, of which r²SCAN+rVV10 refined 1.", "barrier_meV_per_formula_unit": {"r²SCAN+rVV10": 104.0, "r²SCAN": 98.5, "PBEsol": 97.5, "LDA": 104.1, "HSE06": 96.1}, "r²SCAN+rVV10": {"barrier_eV_per_cell": 4.99, "barrier_over_the_lowest_uniform_one": 0.23, "columns_at_the_top": {"under a fifth of the way": 10, "on their way": 1, "over four fifths of the way": 13}}, "top": {"r²SCAN+rVV10": {"a_A": 3.237, "c_A": 5.3, "c_over_a": 1.638, "mean_u": 0.5151, "least_and_most_buckling_of_a_column_A": [-0.7, 0.76], "volume_per_cation_site_A3": 24.04, "by_element": {"Ga": {"coordination": 3.9, "bond_A": 1.946, "bader_charge_e": 1.66}, "Sr": {"coordination": 4.2, "bond_A": 2.398, "bader_charge_e": 1.44}, "Sn": {"coordination": 4.0, "bond_A": 2.053, "bader_charge_e": 2.05}, "N": {"coordination": 3.8, "bond_A": 1.952, "bader_charge_e": -1.67}}}, "gap_eV": {"r²SCAN+rVV10": 1.48, "HSE06": 2.41}}}, "changes": {"from": "GaN, stress-free", "the barrier to uniform reversal by the layered hexagonal structure, in meV per formula unit": {"r²SCAN+rVV10": -34.7, "r²SCAN": -34.4, "PBEsol": -36.8, "LDA": -38.9, "HSE06": -31.3, "methods_agree_on_the_sign": "yes"}, "the barrier on the lowest free path found, in meV per formula unit": {"r²SCAN+rVV10": -22.2, "r²SCAN": -21.5, "PBEsol": -21.0, "LDA": -22.5, "HSE06": -20.3, "methods_agree_on_the_sign": "yes"}, "the polarisation that reverses by the layered hexagonal structure, in μC/cm²": {"r²SCAN+rVV10": -4.4, "r²SCAN": -4.4, "PBEsol": -4.3, "LDA": -4.5, "methods_agree_on_the_sign": "yes"}}, "r²SCAN+rVV10_structure_at_the_top_by_the_layered_hexagonal_structure": {"cell_A": [[10.066, 0.0, 0.0], [0.0, 11.624, 0.0], [0.0, 0.0, 9.473]], "fractional_positions": {"Ga": "0.0012 0.0010 0.9735; 0.1662 0.2502 0.9725; 0.0000 0.1681 0.2149; 0.1629 0.4175 0.2104; 0.9949 0.0016 0.4648; 0.1604 0.2556 0.4655; 0.0000 0.1679 0.7238; 0.1583 0.4160 0.7260; 0.9981 0.5001 0.9696; 0.1631 0.7516 0.9705; 0.0018 0.6648 0.2157; 0.1634 0.9153 0.2193; 0.9909 0.4995 0.4689; 0.1578 0.7466 0.4676; 0.0000 0.6640 0.7232; 0.1604 0.9164 0.7185; 0.3313 0.9978 0.9706; 0.5004 0.2441 0.9718; 0.3325 0.1698 0.2124; 0.5018 0.4138 0.2126; 0.5059 0.2511 0.4669; 0.3289 0.1614 0.7269; 0.3318 0.5017 0.9661; 0.4995 0.7517 0.9605; 0.3303 0.6687 0.2115; 0.5001 0.9185 0.2198; 0.5055 0.7474 0.4797; 0.3255 0.6741 0.7252; 0.5028 0.9172 0.7217; 0.6679 0.9972 0.9693; 0.8332 0.2471 0.9712; 0.6673 0.1641 0.2145; 0.8348 0.4123 0.2128; 0.6735 0.9986 0.4708; 0.8330 0.2473 0.4676; 0.6712 0.1572 0.7246; 0.8394 0.4141 0.7262; 0.6708 0.5006 0.9618; 0.8374 0.7535 0.9645; 0.8355 0.9206 0.2172; 0.6762 0.4997 0.4776; 0.8383 0.7544 0.4749; 0.6746 0.6735 0.7219; 0.8391 0.9194 0.7218", "Sr": "0.3327 0.0046 0.4698; 0.5009 0.4119 0.7227", "Sn": "0.3290 0.5011 0.4683; 0.6687 0.6675 0.2183", "N": "0.9991 0.0045 0.2130; 0.1633 0.2516 0.2091; 0.0011 0.1664 0.4744; 0.1500 0.4175 0.4597; 0.0008 0.0028 0.7258; 0.1665 0.2520 0.7291; 0.9989 0.1676 0.9646; 0.1682 0.4193 0.9769; 0.9966 0.5010 0.2095; 0.1646 0.7466 0.2118; 0.9963 0.6610 0.4756; 0.1381 0.9031 0.4569; 0.9990 0.4984 0.7294; 0.1610 0.7538 0.7269; 0.9975 0.6663 0.9636; 0.1636 0.9154 0.9816; 0.3343 0.9998 0.2040; 0.5020 0.2480 0.2086; 0.3318 0.2024 0.4640; 0.5136 0.4182 0.4530; 0.3266 0.9944 0.7370; 0.5018 0.2166 0.7295; 0.3305 0.1662 0.9764; 0.4975 0.4188 0.9842; 0.3322 0.5014 0.2333; 0.4923 0.7541 0.2137; 0.3327 0.6788 0.4679; 0.5276 0.9036 0.4828; 0.3040 0.5144 0.7032; 0.5018 0.7451 0.7264; 0.3324 0.6663 0.9692; 0.5009 0.9159 0.9584; 0.6663 0.9971 0.2121; 0.8346 0.2480 0.2242; 0.6671 0.1634 0.4612; 0.8333 0.4129 0.4675; 0.6741 0.9949 0.7286; 0.8310 0.2488 0.7150; 0.6705 0.1641 0.9784; 0.8343 0.4121 0.9718; 0.6704 0.4932 0.2093; 0.8444 0.7552 0.2253; 0.6718 0.6640 0.4587; 0.8348 0.9187 0.4657; 0.6953 0.5158 0.7302; 0.8377 0.7552 0.7143; 0.6699 0.6703 0.9812; 0.8358 0.9162 0.9738"}}, "run_times": ["one route's r²SCAN+rVV10 relaxations and elastic bands in our DFT code, with starts and steps from PET-MAD (96 atoms): 883 s on 8 vCPUs (AMD EPYC 9755).", "a search for paths with PET-MAD, and its r²SCAN+rVV10 saddles in our DFT code, 2 runs (96 atoms): 1,832 to 3,884 s each on 16 vCPUs (Intel Xeon 6975P-C).", "r²SCAN+rVV10 single points in our DFT code, with a search for lower electronic states and Bader charges (96 atoms): 735 s on 8 vCPUs (AMD EPYC 9755).", "the phases, bands and saddle relaxed again in r²SCAN, in our DFT code, with steps from PET-MAD (96 atoms): 1,036 s on 8 vCPUs (AMD EPYC 9755).", "r²SCAN single points in our DFT code, with a search for lower electronic states (96 atoms): 130 s on 8 vCPUs (AMD EPYC 9755).", "the phases, bands and saddle relaxed again in PBEsol, in our DFT code, with steps from PET-MAD (96 atoms): 567 s on 8 vCPUs (AMD EPYC 9755).", "PBEsol single points in our DFT code, with a search for lower electronic states (96 atoms): 95 s on 8 vCPUs (AMD EPYC 9755).", "the phases, bands and saddle relaxed again in LDA, in our DFT code, with steps from PET-MAD (96 atoms): 521 s on 8 vCPUs (AMD EPYC 9755).", "LDA single points in our DFT code, with a search for lower electronic states (96 atoms): 88 s on 8 vCPUs (AMD EPYC 9755).", "HSE06 single points in our DFT code, with a search for lower electronic states (96 atoms): 77 s on one H100.", "r²SCAN+rVV10 single points in our DFT code, with a search for lower electronic states and Berry phases (96 atoms): 216 s on 8 vCPUs (AMD EPYC 9755).", "r²SCAN single points in our DFT code, with a search for lower electronic states and Berry phases (96 atoms): 247 s on 8 vCPUs (AMD EPYC 9755).", "PBEsol single points in our DFT code, with a search for lower electronic states and Berry phases (96 atoms): 178 s on 8 vCPUs (AMD EPYC 9755).", "LDA single points in our DFT code, with a search for lower electronic states and Berry phases (96 atoms): 179 s on 8 vCPUs (AMD EPYC 9755)."]}